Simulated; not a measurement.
{"formula": "PdO", "space_group": "P4_2/mmc", "property": "orbital make-up of the electronic states", "method": {"name": "r²SCAN, with Löwdin's projections of the states", "program": "our DFT code", "known_error": "In our tests on 61 crystals, our DFT code and VASP agreed within 0.05 eV on a centre and 1 point on a share nine times in ten, but another choice of orbitals often changes a share by 10 to 60% of itself, and typically moves a centre by 0.1 eV, or by 0.3 for an early metal's d and 0.7 for a metal's p."}, "notes": ["Our DFT code projects the states on free atoms' orbitals, made orthogonal by Löwdin's method, and our own script averages over energy, so counts and shares are approximate.", "A shell's centre is the mean energy of the middle 80% of its filled states, over all its element's atoms, and its marks are the means around their 10% and 90% points. Its count includes its share of the bonds, so a formally empty shell has one too.", "What a shell has below the lowest energy that is counted, as in the 2s bands of N, O and F, is left out, so its count can be short.", "Energies are from the Fermi level, and states are counted down to −12 eV. A shell may have gaps between its marks, so its centre is a mean and needn't be a level. Weight in a distant band can pull a mark far out, and the centre too.", "Densities of states are of both spins, and are converged to about 5%, except beside narrow peaks and in dips. Those at the Fermi level are averaged over about 0.1 eV, so beside a steep edge they take in its tail.", "The rest of the states lies in shells that aren't named, such as most elements' outer s, or in no orbital, as between the atoms. Most metals' empty p shells aren't projected on, so their neighbours' counts and shares take in part of that weight."], "caution": "The crystal's structure or ground state is in some doubt; see the notes after the results.", "values": {"filled_shells": {"Pd 4d": {"electrons_per_atom": 8.6, "centre_eV": -2.9, "lower_mark_eV": -6.7, "upper_mark_eV": -1.2}, "O 2p": {"electrons_per_atom": 4.9, "centre_eV": -5.6, "lower_mark_eV": -7.5, "upper_mark_eV": -1.7}}, "states_at_the_fermi_level_per_eV_per_atom": 0.19, "mean_states_per_eV_per_atom_in_ranges_from_the_fermi_level": {"−1.5 to 0 eV": 0.6, "−0.3 to 0 eV": 0.29, "0 to 0.3 eV": 0.14, "0 to 1.5 eV": 0.36}, "shares_at_the_fermi_level_percent": {"Pd 4d": 72, "O 2p": 19, "the rest": 9}, "states_at_the_fermi_level_per_eV_per_atom_of_its_element": {"Pd 4d": 0.27, "O 2p": 0.069}}, "structure": {"cell": {"a": 3.054, "c": 5.365}, "sites": [["Pd", "2c", 0, 0.5, 0], ["O", "2e", 0, 0, 0.25]], "relaxed_in": "r²SCAN", "starting_structure": "a calculated one from the Open Quantum Materials Database"}, "ground_state": {"method": "r²SCAN", "program": "our DFT code", "energy_above_hull_meV_per_atom": 0, "magnetic_order": "none"}, "notes_on_the_results": {"notes": ["Within 1.5 eV of the Fermi level the density of states, per eV and atom and averaged over about 0.1 eV, is highest (1.42) at −1.40 eV. Within 1.5 eV of the Fermi level it is lowest (0.12) at +0.30 eV.", "The remaining notes are on the crystal's structure and ground state.", "The crystal's relaxation began in space group C2/c with 4 atoms in the primitive cell, and ended within 0.03 Å of the higher symmetry of space group P4_2/mmc.", "The ground state's bands, in r²SCAN, touch or overlap only slightly, and that functional can close a real gap."]}, "run_times": {"this_property": ["Our DFT code, r²SCAN single point with density of states (4 atoms, 1,008 k-points, 5,292-point k-mesh for the density of states): 14 s on 4 vCPUs (AMD EPYC)."]}}